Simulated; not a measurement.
{"formula": "CePt", "space_group": "Cmcm", "property": "a calculation that gave no result", "of": "relaxed structure and ground state", "method": {"name": "optB88-vdW", "program": "VASP 6.6.1", "in_general": "The crystal is relaxed with density functional theory in VASP, a plane-wave PAW code, using optB88-vdW, a nonlocal van der Waals functional, with spin. DFT starts from a learned potential's guess (PET-MAD or PET-OMat) where that lies near the starting structure, and from the starting structure too where the guess goes far. A few collinear magnetic orders are tried wherever a moment survives, and the relaxation keeps the starting symmetry unless such an order lowers it. All this is at 0 K, for perfectly ordered crystals, without zero-point energy, spin–orbit coupling or a Hubbard U. VASP gives the energies, forces and stresses, and our own optimiser moves the atoms and the cell, with the stress corrected for the finite cutoff."}, "notes": ["Its times may leave out other runs that it had begun."], "structure": {"relaxed_in": null, "starting_structure": "a measured one from the Crystallography Open Database", "before_relaxation": {"space_group": "Cmcm", "cell": {"a": 3.884, "b": 10.845, "c": 4.516}, "sites": [["Ce", "4c", 0, 0.1362, 0.25], ["Pt", "4c", 0, 0.414, 0.25]]}}, "notes_on_the_results": {"notes": ["The electrons settled in another state when the bands were calculated."]}, "run_times": {"this_calculation": ["VASP, optB88-vdW single point, 14 runs: from 42 s (4 atoms, 240 k-points, light settings) to 10 min (8 atoms, 576 k-points, spin-polarised) on 16 vCPUs, summing to 57 min.", "VASP, optB88-vdW single point (16 atoms, 72 k-points, spin-polarised, light settings): 35 min on 32 vCPUs (AMD EPYC).", "The learned potential PET-OMat, finite-difference Hessian to precondition DFT's relaxation, 3 runs: from 11 s (8 atoms) to 13 s (4 atoms) on 4 vCPUs (AMD EPYC), summing to 36 s.", "VASP, optB88-vdW relaxation, 3 runs (spin-polarised, 4 steps): from 5.7 min (4 atoms, 200 k-points) to 31 min (8 atoms, 576 k-points) on 16 vCPUs, summing to 45 min.", "VASP, optB88-vdW single point with band energies, 2 runs (4 atoms, 1,152 k-points, bands at 204 k-points, spin-polarised): 7.2 to 7.5 min each on 16 vCPUs.", "Together these used 50 vCPU-hours."]}}